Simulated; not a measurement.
{"formula": "C20H30Br2Th", "space_group": "Fmm2", "property": "orbital make-up of the electronic states", "method": {"name": "r²SCAN+rVV10, with Löwdin's projections of the states", "program": "our DFT code", "known_error": "In our tests on 61 crystals, our DFT code and VASP agreed within 0.05 eV on a centre and 1 point on a share nine times in ten, but another choice of orbitals often changes a share by 10 to 60% of itself, and typically moves a centre by 0.1 eV, or by 0.3 for an early metal's d and 0.7 for a metal's p."}, "notes": ["Our DFT code projects the states on free atoms' orbitals, made orthogonal by Löwdin's method, and our own script averages over energy, so counts and shares are approximate.", "A shell's centre is the mean energy of the middle 80% of its filled states, over all its element's atoms, and its marks are the means around their 10% and 90% points. Its count includes its share of the bonds, so a formally empty shell has one too.", "Energies are from the valence-band top, and states are counted down to −12 eV, or −17 for Th 6d, C 2p and Br 4p. A shell may have gaps between its marks, so its centre is a mean and needn't be a level. Weight in a distant band can pull a mark far out, and the centre too.", "The shares of the highest filled and the lowest empty state are means over any states that are degenerate with them. Those within 0.3 eV can differ, since a flatter band nearby can outweigh that state.", "In reality the 5f states of Th are much changed by spin–orbit coupling and by correlation, which are left out, so their figures are only a rough guide.", "The rest of the states lies in shells that aren't named, such as most elements' outer s, or in no orbital, as between the atoms. Most metals' empty p shells aren't projected on, so their neighbours' counts and shares take in part of that weight.", "The d shell of Th is wide enough to take in part of the neighbours' states, so its weight in the filled states can be too high.", "The f shell of Th is empty in the free atom, so its count is mixed in from other states, and its weight in the filled states depends much on the projection.", "r²SCAN puts the empty f levels of Th too low, so their share of the lowest empty states can be too high.", "These states are calculated without spin–orbit coupling, which would split Br 4p, Th 5f and Th 6d.", "The remaining notes are on the crystal's structure and ground state.", "In a crystal of molecules, the gap in r²SCAN+rVV10 was typically 35 to 45% narrower than by G₀W₀ in our tests."], "values": {"filled_shells": {"Th 6d": {"electrons_per_atom": 2.0, "centre_eV": null, "lower_mark_eV": null, "upper_mark_eV": -0.4}, "Th 5f": {"electrons_per_atom": 0.5, "centre_eV": -1.21, "lower_mark_eV": -4.7, "upper_mark_eV": -0.1}, "C 2p": {"electrons_per_atom": 3.2, "centre_eV": null, "lower_mark_eV": null, "upper_mark_eV": -1.8}, "H 1s": {"electrons_per_atom": 0.7, "centre_eV": -5.05, "lower_mark_eV": -8.8, "upper_mark_eV": -2.7}, "Br 4p": {"electrons_per_atom": 5.4, "centre_eV": -2.04, "lower_mark_eV": -2.7, "upper_mark_eV": -1.6}}, "shares_within_0.3_eV_of_the_valence_band_top_percent": {"C 2p": 75, "H 1s": 11, "Th 6d": 5, "Th 5f": 4, "Br 4p": 3, "the rest": 2}, "shares_within_0.3_eV_of_the_conduction_band_bottom_percent": {"Th 5f": 61, "Th 6d": 17, "C 2p": 14, "H 1s": 3, "Br 4p": 1, "the rest": 4}, "shares_of_the_highest_filled_state_percent": {"C 2p": 77, "H 1s": 11, "Th 5f": 5, "Br 4p": 3, "Th 6d": 2, "the rest": 2}, "shares_of_the_lowest_empty_state_percent": {"Th 5f": 53, "Th 6d": 20, "C 2p": 17, "H 1s": 4, "Br 4p": 1, "the rest": 4}}, "structure": {"cell": {"a": 14.859, "b": 17.413, "c": 8.083}, "sites": [["Th", "4a", 0, 0, -0.0017], ["C", "8c", 0, 0.1585, 0.0257], ["C", "8c", 0, 0.1895, 0.1984], ["C", "16e", 0.0479, 0.1136, 0.7725], ["C", "16e", 0.0773, 0.1418, 0.9285], ["C", "16e", 0.1076, 0.1001, 0.6268], ["C", "16e", 0.1727, 0.1609, 0.9692], ["H", "8c", 0, 0.2523, 0.1991], ["H", "16e", 0.0593, 0.1707, 0.2673], ["H", "16e", 0.0743, 0.0673, 0.5296], ["H", "16e", 0.1275, 0.1553, 0.5724], ["H", "16e", 0.1698, 0.0702, 0.6588], ["H", "16e", 0.1836, 0.1669, 0.1021], ["H", "16e", 0.1905, 0.2157, 0.9108], ["H", "16e", 0.22, 0.1178, 0.9234], ["Br", "8d", 0.1463, 0, 0.2214]], "relaxed_in": "r²SCAN+rVV10", "starting_structure": "a measured one from the Crystallography Open Database"}, "ground_state": {"method": "r²SCAN+rVV10", "program": "our DFT code", "energy_above_hull_meV_per_atom": 60, "magnetic_order": "none"}, "notes_on_the_results": {"notes": ["Part of Th 6d lies far down, among the s bands, which pull its lower mark down to −11.8 eV, and can pull its centre too, which comes out at −2.74 eV, so neither is given as a value.", "Part of C 2p lies far down, among the s bands, which pull its lower mark down to −10.2 eV, and can pull its centre too, which comes out at −5.13 eV, so neither is given as a value."]}, "run_times": {"this_property": ["Our DFT code, r²SCAN+rVV10 single point with density of states (53 atoms, 4×4×4 k-mesh, 9×9×9 k-mesh for the density of states): 2.4 min on 16 vCPUs (AMD EPYC)."]}}